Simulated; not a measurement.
{"formula": "BiSc(BO3)2", "space_group": "R-3", "property": "point defect", "of": {"defect": "Ni on Sc's site"}, "method": {"name": "HSE06 supercell at one k-point, with the atoms held where r²SCAN left them after a search in PBEsol, and corrected for its size", "program": "VASP 6.6.1, with our DFT code for the band gap and the permittivities, and pydefect 0.10.1 for the correction", "known_error": "Twelve levels of V to Ni in five semiconductors, none an oxide or halide, lay 0.2 eV too near the valence band on average and up to 0.75."}, "notes": ["Charges from +1 to −3 were calculated, in a supercell of 80 atoms whose images lie 9.9 Å apart. There, at one mean-value k-point, away from Γ, VASP relaxed 25 defect structures with PBEsol, and then, with r²SCAN, the best at each charge that the defect held. A relaxation stops, often at its first step in the second functional, once it is predicted to gain under 4 meV more in the first or 8 meV in the second, and that gain is counted. One that runs out of steps may have up to 50 meV left. The size correction (after Kumagai and Oba) uses a static permittivity of 19 to 22 by axis.", "Only the nearest neighbours are listed, so longer bonds may be left out.", "The remaining notes are on the crystal's structure and ground state.", "With spin–orbit coupling a gap in r²SCAN is usually too narrow, so it needn't be nearer the real one than the gap without."], "caution": "Some of these results are doubtful; see the notes after them.", "structure": {"cell": {"a": 4.949, "c": 16.133}, "sites": [["Bi", "3a", 0, 0, 0], ["Sc", "3b", 0, 0, 0.5], ["B", "6c", 0, 0, 0.2438], ["O", "18f", 0.0341, 0.2937, 0.2448]], "relaxed_in": "r²SCAN", "starting_structure": "a calculated one, made by putting other elements into a structure from the Materials Project or the Crystallography Open Database and relaxing it with the learned potential PET-OMat"}, "values": {"host_band_gap_eV": 5.13, "stable_charges": [1, 0, -1, -3], "transition_levels": [{"charges": "+1/0", "above_valence_band_eV": 0.32, "below_conduction_band_eV": 4.81}, {"charges": "0/-1", "above_valence_band_eV": 0.48, "below_conduction_band_eV": 4.65}, {"charges": "-1/-3", "above_valence_band_eV": 4.96, "below_conduction_band_eV": 0.16}]}, "ground_state": {"method": "r²SCAN", "program": "our DFT code", "energy_above_hull_meV_per_atom": 0, "magnetic_order": "none"}, "notes_on_the_results": {"notes": ["VASP then ran HSE06 on six of the defect's structures and on the perfect cell, with the atoms held. Those are the states that were stable in r²SCAN or might become so, with any other spin that lay lowest in PBEsol but that neither of the two could hold, and the hybrid hasn't tested any other charge. The valence-band top is the perfect cell's highest level, moved by r²SCAN's step from its k-point to the true top, and the gap of 5.1 eV is HSE06's by our DFT code. These values leave out spin–orbit coupling, which narrows the ground state's gap by 0.79 eV.", "As the Fermi level rises through the gap, the defect's charge goes from +1 to 0, then −1, then −3. (+1/0) lies 0.32 eV above the valence-band top and 4.81 eV below the conduction-band bottom. (0/−1) lies 0.48 eV above the valence-band top and 4.65 eV below the conduction-band bottom. (−1/−3) lies 4.96 eV above the valence-band top and 0.16 eV below the conduction-band bottom. It takes more than one electron at once (negative U), and there the charge −2 lies 0.17 eV higher.", "Counting from the valence-band top, the study from r²SCAN's energies, in the same gap, has (+1/0) at 1.02 eV; (0/−1) at 1.07 eV; (−1/−3) at 4.67 eV.", "At a charge of −1, with two unpaired electrons and 89% of the atoms' spin on one Ni, it has 6 O at 2.09 Å, where Sc had 6 O at 2.11 Å. At a charge of 0, with one unpaired electron and 74% of the atoms' spin on one Ni, it has 6 O at 1.94 to 2.13 Å, where Sc had 6 O at 2.11 Å. At a charge of −3, it has 2 O at 1.87 to 1.90 Å, where Sc had 6 O at 2.11 Å (of which 4 O are now 2.45 to 3.49 Å away), and lies 1.2 Å off the site, and one O atom has moved 0.8 Å off its site. At a charge of +1, it has 6 O at 1.92 Å, where Sc had 6 O at 2.11 Å.", "Where Ni has a partly filled d or f shell, its levels are less sure, since its structures and spins come from semilocal functionals, and a hybrid too can misplace such a shell. That near the conduction-band bottom, and at so high a charge, (−1/−3) may not lie in the gap at all, given the error of the correction for the cell's size.", "The charge 0 is stable by only 0.08 eV, which is within this method's error, so it may not be stable at all. In the study in r²SCAN, the last electron at a charge of −3 is bound hardly more deeply, if at all, than one that traps itself in the perfect crystal, which gains 0.74 eV with its self-interaction avoided. So it may belong or pass to the host, and that charge may not be stable. In such a compound of Bi, HSE06's gap may be too wide as well as too narrow, and the levels' depths err with it.", "The remaining notes are on the crystal's structure and ground state.", "Without spin–orbit coupling, a wide gap in r²SCAN of an oxide of Bi is typically within about 10% of the measured edge of absorption."]}, "run_times": {"this_property": ["Our DFT code, r²SCAN single point (10 atoms, 98 k-points): 6 s on 4 vCPUs (AMD EPYC).", "Our DFT code, HSE06 single point with band energies (10 atoms, 4×4×4 k-mesh, bands at 2 k-points): 20 s on 16 vCPUs (AMD EPYC).", "Our DFT code, r²SCAN single point with band energies (10 atoms, 196 k-points, bands at 4 k-points): 7 s on 4 vCPUs (AMD EPYC).", "Our DFT code, r²SCAN DFPT Γ-point phonons, permittivity and Born charges with their ground state (10 atoms, 98 k-points, further k-points of its own for the field's response): 19 s on 16 vCPUs (AMD EPYC).", "pydefect, finite-size charge corrections, 36 runs: 2 to 6 s each on 4 vCPUs, summing to 1.7 min.", "Its runs, timed or not, include those on the perfect crystal, and the semilocal search for the defect's structures."]}}